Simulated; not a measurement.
{"formula": "La3GeTe2", "space_group": "Immm", "property": "Bader charges", "method": {"name": "r²SCAN+rVV10, with Bader's analysis of the density", "program": "our DFT code", "known_error": "In our tests on over 100 crystals, our DFT code's and VASP's mean charges of an element differed by 0.01 e in the median, and by about 0.3 e at most, in perchlorates, where our DFT code's match a calculation with all the electrons."}, "notes": ["A Bader charge is not an oxidation state: in a salt it's usually smaller, and in an alloy it also counts how the atoms share the space.", "Our own script averages the atoms' charges, and gives any maximum of the density on a bond between two like atoms of a non-metal or metalloid to those atoms.", "Electrons between the atoms, as in an electride, count as an atom's unless the density has a maximum there.", "The values leave out spin–orbit coupling."], "structure": {"cell": {"a": 4.501, "b": 6.39, "c": 13.713}, "sites": [["La", "2a", 0, 0, 0], ["La", "4i", 0, 0, 0.349], ["Ge", "2d", 0.5, 0, 0.5], ["Te", "4j", 0.5, 0, 0.1715]], "relaxed_in": "r²SCAN+rVV10", "starting_structure": "a calculated one, made by putting other elements into a structure from the Materials Project or the Crystallography Open Database and relaxing it with the learned potential PET-OMat"}, "values": {"mean_charges_e": {"La": 1.55, "Ge": -1.91, "Te": -1.37}, "mean_basin_volumes_Å3": {"La": 24.5, "Ge": 38.9, "Te": 42.4}}, "ground_state": {"method": "r²SCAN+rVV10", "program": "our DFT code", "energy_above_hull_meV_per_atom": 14, "magnetic_order": "none"}, "notes_on_the_results": {"notes": ["The remaining notes are on the crystal's structure and ground state.", "The crystal lies 14 meV per atom above another structure of this formula, one from Alexandria in space group Fddd."]}, "run_times": {"this_property": ["Our DFT code, r²SCAN+rVV10 single point with Bader charges (6 atoms, 480 k-points): 35 s on 4 vCPUs (AMD EPYC)."]}}